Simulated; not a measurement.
{"material": "monolayer WSi₂N₄ on Ag(111)", "family": "contacts to monolayer semiconductors", "design": {"channel": "WSi2N4", "contact": "Ag", "face": null}, "system": "monolayer WSi₂N₄ on Ag(111)", "channel": "WSi₂N₄", "contact": "Ag", "contact_structure": "fcc", "contact_face": "(111)", "method": "One unstrained sheet on a slab of the contact, relaxed in r²SCAN+rVV10 by our DFT code, with 0.1 eV of Gaussian smearing, from a structure that the learned potential PET-MAD had chosen and relaxed. The free sheet's HSE06 band edges, with spin–orbit shifts from r²SCAN in VASP, are placed by the electrostatic potential at the sheet's innermost atoms. The values are the cells' weighted mean.", "check_against_measurements": {"summary": "Against published spectra of 18 monolayers on clean conductors (such as those of Bruix et al.), hole barriers were 0.20 eV off (root mean square, and 0.64 at worst), and the change from one channel to another 0.13 eV off, while three monolayer transistors' electron barriers (Xing et al. and Liu et al.) were 0.16 to 0.63 eV under the calculated ones. The change from one contact to another is much less sure: in those spectra it was 0.23 eV off, no better than predicting no change (0.20), and in devices, mostly of thicker flakes that were calculated as one sheet, it was 0.34 eV off against 0.42, a gain that rests on one laboratory's series, with only 5 of 14 large calculated changes measured at half their size or more. One more measured contact gave no result, as its relaxation didn't settle. A later comparison, with one spectrum each of MoSSe, WSSe, PtTe₂, phosphorene, arsenene and PbI₂ (such as that of Sakano et al.), was worse: their hole barriers were 0.38 eV off (0.73 for phosphorene), and a change of channel 0.41 eV, against 0.73 for predicting none. Beyond those, only the dichalcogenides of Mo and W, PtSe₂, InSe and GaSe were compared. The other properties, the metallic compounds and most of the other contacts weren't.", "properties": {"electron barrier": {"bar": "missed, with an error of 0.23 eV in a change of contact in spectra, against 0.20 for predicting no change, though it met the bar in devices and, over all the spectra, for a change of channel", "least_change_taken_as_resolved": "0.45 eV"}, "hole barrier": {"bar": "missed, with an error of 0.23 eV in a change of contact in spectra, against 0.20 for predicting no change, though it met the bar in devices and, over all the spectra, for a change of channel", "least_change_taken_as_resolved": "0.45 eV"}}, "failed": {"a barrier's change between two contacts, against spectra": "an error in a change of 0.23 eV, against a bar of 0.40 and 0.20 for predicting no change, though it beat that against devices"}}, "limits": "This is an ideal, clean and static contact to an undoped sheet, unlike a metal that is evaporated straight onto one. The free sheet's edges are moved rigidly, which leaves out the contact's screening of the gap and the mixing of their states. Barriers read from transistors can be far lower. Only pure Fe, Co and Ni have spin, and no charge density wave is looked for, though a contact's free top layer can relax into one. The sheet can shift one thin slab's work function by up to about 0.3 eV.", "definitions": "The electron barrier is the sheet's conduction edge less the Fermi level, and the hole barrier the Fermi level less its valence edge. The spacing is between the two facing planes of atoms. The work of separation parts the two without letting either relax.", "free_sheet": {"structure": "MoSi₂N₄ type (α₁)", "lattice_A": [2.892, 2.892], "ionisation_energy_eV": 5.548, "electron_affinity_eV": 2.854}, "values": {"electron_barrier_eV": 0.591, "hole_barrier_eV": 2.103, "work_function_of_slab_underside_eV": 4.552, "vacuum_level_change_on_adding_sheet_eV": -1.102, "rigid_work_of_separation_J_per_m2": 0.456, "spacing_between_outer_planes_A": 3.074}, "cells": [{"contact_thickness": "4 planes", "contact_strains": [0.0033, 0.0033], "area_A2": 7.24, "weight": 0.5, "values": {"electron_barrier_eV": 0.558, "hole_barrier_eV": 2.136, "work_function_of_slab_underside_eV": 4.564, "vacuum_level_change_on_adding_sheet_eV": -1.145, "rigid_work_of_separation_J_per_m2": 0.46, "spacing_between_outer_planes_A": 3.048}, "largest_force_eV_per_A": 0.01, "structure_from_learned_potential": {"cell_A": [[2.892, 0.0, 0.0], [-1.446, 2.504, 0.0], [0.0, 0.0, 30.775]], "symbols": ["W", "N", "Si", "N", "N", "Si", "N", "Ag", "Ag", "Ag", "Ag"], "positions_A": [[1.44, -0.844, 20.273], [1.44, 0.825, 21.541], [1.439, 0.824, 23.269], [2.885, -0.01, 23.775], [1.441, 0.825, 18.997], [1.443, 0.824, 17.291], [2.889, -0.011, 16.764], [-0.003, 0.0, 14.06], [0.0, 1.67, 11.742], [1.446, 0.835, 9.378], [2.892, 0.0, 7.0]]}, "structure_after_dft": {"cell_A": [[2.892, 0.0, 0.0], [-1.446, 2.504, 0.0], [0.0, 0.0, 30.775]], "symbols": ["W", "N", "Si", "N", "N", "Si", "N", "Ag", "Ag", "Ag", "Ag"], "positions_A": [[1.43, -0.855, 20.362], [1.43, 0.815, 21.613], [1.43, 0.815, 23.347], [2.876, -0.02, 23.841], [1.43, 0.815, 19.111], [1.43, 0.815, 17.378], [2.876, -0.02, 16.89], [-0.002, -0.002, 13.842], [0.0, 1.67, 11.526], [1.446, 0.835, 9.224], [2.892, 0.0, 6.891]]}}, {"contact_thickness": "5 planes", "contact_strains": [0.0033, 0.0033], "area_A2": 7.24, "weight": 0.5, "values": {"electron_barrier_eV": 0.625, "hole_barrier_eV": 2.069, "work_function_of_slab_underside_eV": 4.541, "vacuum_level_change_on_adding_sheet_eV": -1.059, "rigid_work_of_separation_J_per_m2": 0.452, "spacing_between_outer_planes_A": 3.1}, "largest_force_eV_per_A": 0.005, "structure_from_learned_potential": {"cell_A": [[2.892, 0.0, 0.0], [-1.446, 2.504, 0.0], [0.0, 0.0, 33.167]], "symbols": ["W", "N", "Si", "N", "N", "Si", "N", "Ag", "Ag", "Ag", "Ag", "Ag"], "positions_A": [[1.441, -0.847, 22.664], [1.44, 0.822, 23.932], [1.441, 0.821, 25.66], [2.887, -0.013, 26.167], [1.441, 0.823, 21.388], [1.443, 0.822, 19.682], [2.889, -0.012, 19.155], [-0.002, 0.001, 16.448], [0.0, 1.67, 14.126], [1.446, 0.835, 11.757], [2.892, 0.0, 9.379], [0.0, 1.67, 7.0]]}, "structure_after_dft": {"cell_A": [[2.892, 0.0, 0.0], [-1.446, 2.504, 0.0], [0.0, 0.0, 33.167]], "symbols": ["W", "N", "Si", "N", "N", "Si", "N", "Ag", "Ag", "Ag", "Ag", "Ag"], "positions_A": [[1.432, -0.856, 22.778], [1.431, 0.814, 24.029], [1.431, 0.814, 25.763], [2.877, -0.021, 26.257], [1.432, 0.814, 21.527], [1.432, 0.814, 19.793], [2.878, -0.02, 19.305], [-0.002, -0.002, 16.205], [0.0, 1.67, 13.854], [1.446, 0.835, 11.529], [2.892, 0.0, 9.196], [0.0, 1.67, 6.833]]}}], "run_times": ["starting structure from the learned potential PET-MAD, 2 runs (11 to 12 atoms): 15 to 23 s each on 16 vCPUs (AMD EPYC).", "r²SCAN+rVV10 relaxation in our DFT code, 2 runs (11 to 12 atoms): 47 to 84 s each on 16 vCPUs (AMD EPYC).", "r²SCAN+rVV10 single point in our DFT code, 2 runs (11 to 12 atoms): 33 to 39 s each on 16 vCPUs (AMD EPYC).", "r²SCAN+rVV10 single points on the whole and its two parts in our DFT code, 2 runs (11 to 12 atoms): 37 to 43 s each on 16 vCPUs (AMD EPYC)."]}